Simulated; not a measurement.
{"formula": "W3Mn3C", "space_group": "Fd-3m", "property": "plasma frequency and Fermi velocity", "method": {"name": "r²SCAN", "program": "The DFT code and BoltzTraP2 26.3.1", "known_error": "In our tests on 28 metals, its plasma frequencies missed the measured ones by 13% in the median and were mostly too high, most of all in the magnets Fe and FeSn, at 1.7 and 2.6 times the measured."}, "notes": ["BoltzTraP2 interpolated the bands from 165 irreducible k-points. The sums over the Fermi surface are at 300 K, without spin–orbit coupling. The plasma frequency is Drude's, unscreened. All electrons are taken to have one mean free path λ, which isn't calculated. Correlations that make electrons heavier are left out.", "These are the figures of the magnetic order that is given, and can change much with that order.", "The remaining notes are on the crystal's structure and ground state.", "r²SCAN can give a metal moments that are too large, or that the real one lacks, and can choose the wrong order."], "values": {"plasma_frequency_eV": 1.91, "rms_fermi_velocity_1e5_m_per_s": 2.3, "resistivity_times_mean_free_path_1e-16_ohm_m2": 34.9, "spin_polarisation_of_current_percent": 5}, "structure": {"origin_choice": 2, "cell": {"a": 11.264}, "sites": [["W", "48f", 0.4353, 0.125, 0.125], ["Mn", "16c", 0, 0, 0], ["Mn", "32e", 0.2079, 0.2079, 0.2079], ["C", "16d", 0.5, 0.5, 0.5]], "relaxed_in": "r²SCAN", "starting_structure": "a calculated one from the Materials Project"}, "ground_state": {"method": "r²SCAN", "program": "dft", "energy_above_hull_meV_per_atom": 68, "magnetic_order": "ferrimagnetic"}, "notes_on_the_results": {"notes": ["The mean plasma frequency is 1.39 eV for the majority spin and 1.32 eV for the minority spin, which add in squares. In these sums the two spins have 0.19 and 0.15 states per eV and atom, with root-mean-square velocities of 2.22 and 2.40 × 10⁵ m/s. With one relaxation time, the current's spin polarisation is 5%, in favour of the majority spin."]}, "run_times": {"this_property": ["r²SCAN single point with band energies, 10 runs (28 atoms, 7×7×7 k-mesh, spin-polarised): from 24 s (bands at 16 k-points) to 97 s (bands at 160 k-points) on 16 vCPUs (AMD EPYC), summing to 11 min.", "BoltzTraP2, band interpolation and Boltzmann transport, 4 runs (28 atoms, 27 bands): from 9 s (16 irreducible k-points) to 12 s (165 irreducible k-points) on 4 vCPUs (AMD EPYC), summing to 41 s.", "Together these used 2.9 vCPU-hours."]}}